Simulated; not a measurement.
{"formula": "BaCrO4", "space_group": "Pnma", "property": "the elastic constants, and the bulk, shear and Young's moduli", "method": {"name": "small strains, starting from the crystal as relaxed in rVV10", "program": "VASP 6.6.1", "run_in": "rVV10", "as_run": ["VASP strained the relaxed crystal, in rVV10."], "in_general": "The cell is strained slightly along each independent direction, its atoms are relaxed, and the elastic constants are read from the stresses, in the ground state's own method and magnetic order. The moduli are Hill's means for a dense polycrystal at 0 K. They say how a perfect crystal gives at first, and nothing of when it yields or breaks. Our DFT code, VASP or ABINIT gives the forces and stresses, and our own scripts fit the constants to them. Outside our DFT code they also relax the atoms, and they correct VASP's stress for its cutoff."}, "notes": ["VASP strained the relaxed crystal, in rVV10."], "caution": "Some of these results are doubtful; see the notes after them.", "values": {"bulk_modulus_in_GPa": 56, "shear_modulus_in_GPa": 12, "Young's_modulus_in_GPa": 33}, "structure": {"cell": {"a": 9.134, "b": 5.557, "c": 7.349}, "sites": [["Ba", "4c", 0.1829, 0.25, 0.157], ["Cr", "4c", 0.0591, 0.25, 0.6931], ["O", "4c", 0.1876, 0.25, 0.5336], ["O", "4c", 0.3911, 0.25, 0.8913], ["O", "8d", 0.0813, 0.0069, 0.8237]], "relaxed_in": "rVV10", "starting_structure": "a calculated one from the Materials Project"}, "notes_on_the_results": {"notes": ["Elastic constants in GPa (atoms relaxed under strains of about 1%, x along a and y in the plane of a and b): C₁₁ = 94.1, C₁₂ = 52.1, C₁₃ = 39.5, C₂₂ = 75.3, C₂₃ = 26.6, C₃₃ = 109, C₄₄ = 0.7, C₅₅ = 29.6, C₆₆ = 17.2.", "A polycrystal, by Hill's mean: bulk modulus 56.4 GPa, shear modulus 11.8 GPa, Young's modulus 33.0 GPa, Poisson's ratio 0.40. The crystal is so anisotropic that the mean is only a rough guide, since Reuss's and Voigt's bounds put the shear modulus between 3.3 and 20.2 GPa. The stiffness against the strain ε₄ is so near zero that a small error could make the crystal unstable."], "on_the_method": {"caveats": ["The stiffness against the strain ε₄ is so near zero that a small error could make the crystal unstable."]}}, "run_times": {"this_calculation": ["The learned potential PET-OMat, finite-difference Hessian to precondition DFT's relaxation, 7 runs (24 atoms): 11 to 13 s each on 4 vCPUs (AMD EPYC), summing to 88 s.", "VASP, rVV10 relaxation in a fixed cell for the elastic constants, 7 runs (24 atoms, 48 k-points): from 4.6 min (3 steps) to 16 min (7 steps) on 32 vCPUs, summing to 59 min.", "Together these used 32 vCPU-hours."]}}